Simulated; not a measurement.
{"material": "amorphous SiO₂/largely crystalline HfO₂ with an oxide layer of 75% Y and 25% Li", "family": "dipole layers between amorphous silica and largely crystalline hafnia", "design": {"dopant": "Li", "codopant": "Y", "share": 75}, "added_cations_1e14_per_cm2": {"Li": 1.81, "Y": 5.44}, "method": "Learned potentials made this structure. NEP89 quenched the two films, and PET-MAD relaxed them, and then, with every mass set to 25 u, melted the middle of the stack at 5000 K, held it at 3200 K for 4.5 ps, cooled it to 1400 K in 9 ps and then to 100 K, and relaxed it. r²SCAN at 500 eV (PAW, Γ point, dipole correction) then relaxed it for up to 12 steps, towards 0.12 eV/Å. Atoms tagged 0 stayed where the potentials put them, and those tagged 2 moved as one body. The undoped stacks' and crystalline oxides' values were calculated beforehand in the DFT code, with the same PAW files. A threshold shift is the vacuum step of a blank, which is the same stack with a layer of HfO₂, less this stack's.", "check_against_measurements": "This method missed its check: for six elements, differences between mean shifts were 0.32 V off, where 0.25 was allowed and predicting no change gives 0.44. That supports a large change's direction, and not its size. The other quantities are unchecked. No measured shift was compared for Li. Measured with Y alone, in other stacks: −0.14 V for 0.1 nm of its oxide, and −0.22 V for 0.7 nm (Zheng et al., IEEE Transactions on Electron Devices, 2022).", "limits": "There is no silicon channel, gate metal or fixed charge, and the layer was put at the interface by hand. The potentials have no explicit long-range electrostatics. PET-MAD's energies favour large dipoles more than r²SCAN's do, so it probably exaggerates differences between layers. The slab's free faces can set its gap. The melt's height is fixed by an assumed volume for each oxide, which the added thickness mostly repeats.", "note": "This is one small glass. Its step scatters from glass to glass by 0.6 to 1.2 V, depending on the layer, so only the mean of many is a prediction. A state's shares are as the DFT code divides it among the atoms, and another division would give other shares.", "zero_of_the_shifts": "The blank only adds HfO₂ to HfO₂, which should shift nothing, yet its vacuum step lies 0.26 ± 0.05 V from that of the stack with no layer, for an unknown cause. So the zero of these shifts is unsure by about that much, and those from the blank were mostly more negative than the measured ones.", "threshold_shift_of_all_cells_V": {"mean": -0.529, "standard_error": 0.073, "cells": 128, "mean_from_the_stack_with_no_layer": -0.265}, "r2SCAN": {"vacuum_step_hafnia_less_silica_eV": -1.43, "slab_gap_eV": 4.207, "highest_filled_state_shares": {"Si": 0.0, "O": 0.95, "Hf": 0.04, "Y": 0.0, "Li": 0.0}, "lowest_empty_state_shares": {"Si": 0.01, "O": 0.48, "Hf": 0.44, "Y": 0.06, "Li": 0.0}, "threshold_shift_V": -0.049, "largest_force_left_eV_per_angstrom": 0.085, "dopants": {"Li": {"effective_coordination_number": 2.53, "oxygen_bond_angstrom": 1.859, "share_of_its_oxygens_on_Si": 0.5, "share_of_its_oxygens_on_Hf": 0.67}, "Y": {"effective_coordination_number": 5.4, "oxygen_bond_angstrom": 2.249, "share_of_its_oxygens_on_Si": 0.4, "share_of_its_oxygens_on_Hf": 0.77}}, "Si_O_Si_bridges": 40, "oxygens_on_one_Si": 16, "O_O_bonds": 0}, "structure_from_the_learned_potentials": {"cell_angstrom": [10.5, 10.5, 29.0], "elements": "Si O Si O O O O O O Si O O Si O O O Si O O O Si O O O Si O O O O O Si O Si Si Si Si Si Si O O O O O Si Si O O O Si O O Si O Si Si O O Si O Si O O O O Si O O O O O Si O O Hf O O O O O O O O Hf Hf O Hf O O Hf O O O O O O O O O Hf Hf Hf Hf Hf Hf Hf O Hf O O O O O Hf Hf Hf Hf O O O Hf O O O Hf O O O Hf O O O O O Hf Hf O O O O Hf O Hf O O Y O Y O Y O Li O Li O O O O O Y O Y Y", "tags": "001010011000010001111111000001010000111000110110110101100110010001101110211221221112112121212112221212111221111211212211222211222212122112121221111111111111111111", "positions_angstrom": [[4.132, 8.754, 6.144], [2.688, 8.373, 5.443], [8.68, 8.556, 14.446], [7.721, 10.191, 6.506], [8.839, 8.332, 12.822], [3.812, 10.216, 6.752], [1.936, 1.716, 6.263], [4.081, 2.833, 10.407], [2.392, 1.067, 11.131], [5.612, 3.394, 6.856], [0.353, 2.418, 8.353], [10.269, 0.332, 6.859], [8.254, 7.881, 8.68], [9.308, 2.883, 10.504], [8.756, 3.938, 8.115], [3.432, 5.638, 8.563], [9.342, 2.672, 8.946], [4.608, 0.012, 10.137], [1.878, 7.091, 13.027], [7.889, 1.837, 12.609], [4.343, 9.007, 10.708], [5.29, 5.351, 10.54], [10.476, 1.59, 12.488], [1.594, 6.381, 10.368], [0.407, 1.832, 6.814], [3.043, 1.366, 8.532], [9.001, 9.326, 8.663], [4.945, 4.82, 6.433], [0.233, 7.231, 5.764], [1.774, 9.918, 17.691], [9.237, 6.753, 6.203], [3.422, 8.1, 9.763], [8.638, 3.799, 6.488], [2.546, 6.866, 9.188], [3.883, 5.871, 7.008], [1.753, 7.31, 6.29], [1.209, 6.047, 11.932], [6.503, 2.725, 12.56], [6.511, 3.179, 11.007], [9.83, 2.774, 5.987], [2.514, 5.866, 6.112], [5.71, 3.415, 8.461], [8.542, 5.523, 14.834], [9.44, 4.306, 14.323], [7.04, 8.724, 6.286], [6.398, 3.869, 13.66], [9.799, 7.889, 15.465], [8.46, 1.379, 8.468], [5.364, 3.766, 10.029], [5.298, 1.624, 12.888], [4.424, 7.41, 7.032], [8.674, 7.076, 11.75], [5.634, 8.903, 5.482], [5.686, 6.585, 11.555], [9.269, 2.533, 12.071], [9.16, 6.843, 7.826], [8.917, 5.226, 5.775], [3.535, 1.286, 10.064], [5.689, 8.058, 10.856], [3.354, 1.25, 6.964], [6.888, 8.104, 7.808], [8.316, 7.454, 10.224], [7.098, 3.296, 6.191], [4.581, 2.198, 6.452], [8.854, 0.055, 7.618], [9.347, 3.998, 12.758], [4.461, 2.023, 15.437], [1.863, 7.658, 7.91], [7.246, 6.333, 12.165], [3.678, 9.134, 12.172], [5.133, 1.015, 14.365], [8.114, 7.74, 5.54], [9.032, 1.104, 23.503], [2.848, 0.534, 16.027], [2.296, 4.591, 19.908], [6.223, 1.101, 23.553], [9.033, 4.606, 23.501], [2.058, 8.359, 19.927], [1.293, 2.852, 21.742], [3.788, 8.102, 23.504], [7.829, 8.057, 19.965], [7.166, 8.195, 14.894], [1.934, 6.434, 19.189], [10.327, 9.851, 23.13], [7.667, 2.338, 17.407], [3.101, 2.821, 19.105], [3.783, 1.109, 23.499], [5.586, 5.228, 16.235], [7.66, 1.103, 22.03], [2.503, 0.898, 19.896], [3.824, 6.352, 21.544], [7.844, 10.004, 16.945], [9.039, 8.104, 23.504], [7.582, 1.098, 19.85], [3.9, 7.196, 18.555], [3.78, 4.606, 23.505], [6.222, 4.602, 23.555], [3.818, 2.859, 21.544], [3.915, 6.158, 16.923], [5.077, 6.353, 23.13], [5.945, 9.267, 16.332], [2.412, 4.604, 22.028], [8.349, 1.218, 15.828], [8.916, 2.762, 19.077], [8.553, 6.29, 19.37], [6.543, 2.853, 21.741], [10.33, 6.353, 23.126], [6.524, 0.536, 15.084], [7.856, 4.42, 19.844], [10.029, 3.878, 17.867], [8.136, 6.439, 17.533], [9.069, 2.852, 21.547], [3.293, 8.227, 13.82], [0.166, 9.512, 16.411], [7.66, 4.603, 22.03], [0.816, 10.204, 19.507], [9.072, 9.851, 21.546], [0.974, 4.603, 23.552], [4.49, 7.69, 15.574], [7.893, 9.778, 18.962], [0.973, 1.102, 23.557], [6.229, 8.104, 23.556], [6.546, 9.852, 21.738], [5.072, 2.853, 23.128], [9.118, 2.871, 15.056], [4.228, 10.175, 14.499], [6.548, 6.354, 21.743], [5.08, 9.851, 23.128], [1.296, 9.853, 21.742], [3.823, 9.85, 21.547], [4.4, 10.296, 17.104], [9.073, 6.354, 21.544], [10.069, 6.319, 11.897], [2.415, 8.104, 22.03], [2.409, 1.103, 22.031], [9.869, 9.25, 18.388], [10.278, 1.344, 19.428], [1.299, 6.355, 21.736], [1.861, 6.267, 17.129], [10.323, 2.852, 23.13], [10.472, 6.457, 18.952], [7.665, 8.103, 22.031], [0.98, 8.101, 23.553], [4.907, 2.221, 18.815], [6.435, 5.956, 14.44], [4.82, 6.701, 12.943], [0.742, 2.89, 16.256], [0.398, 4.648, 14.982], [3.988, 9.433, 19.111], [1.906, 1.778, 14.717], [6.115, 2.33, 20.03], [6.075, 9.04, 18.363], [10.032, 10.367, 12.886], [2.363, 2.029, 17.418], [1.829, 9.361, 15.162], [3.743, 4.303, 17.731], [9.212, 10.103, 14.621], [1.63, 4.544, 12.243], [1.965, 2.482, 12.625], [10.223, 0.937, 16.559], [10.043, 5.989, 16.645], [5.528, 3.194, 16.961]]}, "structure_after_r2SCAN": {"cell_angstrom": [10.5, 10.5, 29.0], "elements": "Si O Si O O O O O O Si O O Si O O O Si O O O Si O O O Si O O O O O Si O Si Si Si Si Si Si O O O O O Si Si O O O Si O O Si O Si Si O O Si O Si O O O O Si O O O O O Si O O Hf O O O O O O O O Hf Hf O Hf O O Hf O O O O O O O O O Hf Hf Hf Hf Hf Hf Hf O Hf O O O O O Hf Hf Hf Hf O O O Hf O O O Hf O O O Hf O O O O O Hf Hf O O O O Hf O Hf O O Y O Y O Y O Li O Li O O O O O Y O Y Y", "tags": "001010011000010001111111000001010000111000110110110101100110010001101110211221221112112121212112221212111221111211212211222211222212122112121221111111111111111111", "positions_angstrom": [[4.132, 8.754, 6.144], [2.688, 8.373, 5.443], [8.668, 8.208, 14.422], [7.721, 10.191, 6.506], [8.867, 8.063, 12.8], [3.812, 10.216, 6.752], [1.936, 1.716, 6.263], [4.074, 2.738, 10.419], [2.378, 0.949, 11.114], [5.612, 3.394, 6.856], [0.353, 2.418, 8.353], [10.269, 0.332, 6.859], [8.254, 7.881, 8.68], [9.304, 2.817, 10.507], [8.756, 3.938, 8.115], [3.432, 5.638, 8.563], [9.342, 2.672, 8.946], [4.6, -0.067, 10.176], [1.835, 6.815, 12.987], [7.855, 1.564, 12.487], [4.328, 8.93, 10.756], [5.281, 5.236, 10.53], [10.422, 1.315, 12.41], [1.594, 6.311, 10.341], [0.407, 1.832, 6.814], [3.043, 1.366, 8.532], [9.001, 9.326, 8.663], [4.945, 4.82, 6.433], [0.233, 7.231, 5.764], [1.771, 9.397, 17.652], [9.237, 6.753, 6.203], [3.416, 8.084, 9.758], [8.638, 3.799, 6.488], [2.546, 6.866, 9.188], [3.883, 5.871, 7.008], [1.753, 7.31, 6.29], [1.169, 5.824, 11.847], [6.462, 2.431, 12.5], [6.484, 3.005, 10.986], [9.83, 2.774, 5.987], [2.514, 5.866, 6.112], [5.71, 3.415, 8.461], [8.482, 5.116, 14.886], [9.391, 3.914, 14.37], [7.04, 8.724, 6.286], [6.332, 3.548, 13.624], [9.773, 7.496, 15.422], [8.46, 1.379, 8.468], [5.353, 3.662, 10.033], [5.3, 1.283, 12.84], [4.424, 7.41, 7.032], [8.659, 6.864, 11.683], [5.634, 8.903, 5.482], [5.677, 6.453, 11.546], [9.235, 2.295, 12.021], [9.16, 6.843, 7.826], [8.917, 5.226, 5.775], [3.527, 1.205, 10.063], [5.66, 7.953, 10.908], [3.354, 1.25, 6.964], [6.888, 8.104, 7.808], [8.289, 7.402, 10.211], [7.098, 3.296, 6.191], [4.581, 2.198, 6.452], [8.854, 0.055, 7.618], [9.32, 3.709, 12.798], [4.434, 1.639, 15.39], [1.863, 7.658, 7.91], [7.232, 6.139, 12.116], [3.617, 8.965, 12.201], [5.16, 0.666, 14.32], [8.114, 7.74, 5.54], [8.962, 0.496, 23.464], [2.858, 0.14, 15.991], [2.216, 4.006, 19.877], [6.153, 0.493, 23.514], [8.963, 3.998, 23.462], [1.993, 7.774, 19.882], [1.223, 2.244, 21.703], [3.718, 7.494, 23.465], [7.764, 7.462, 19.92], [7.15, 7.834, 14.837], [1.879, 5.858, 19.151], [10.257, 9.242, 23.091], [7.639, 1.897, 17.439], [3.07, 2.29, 19.093], [3.713, 0.5, 23.46], [5.509, 4.815, 16.184], [7.59, 0.495, 21.992], [2.483, 0.327, 19.85], [3.754, 5.743, 21.506], [7.766, 9.584, 16.924], [8.969, 7.496, 23.465], [7.534, 0.487, 19.802], [3.854, 6.643, 18.541], [3.71, 3.998, 23.466], [6.152, 3.994, 23.516], [3.748, 2.251, 21.506], [3.834, 5.708, 16.862], [5.007, 5.744, 23.091], [5.876, 8.893, 16.259], [2.342, 3.996, 21.99], [8.338, 0.814, 15.877], [8.912, 2.202, 19.092], [8.49, 5.689, 19.348], [6.473, 2.245, 21.702], [10.26, 5.745, 23.087], [6.558, 0.23, 15.031], [7.779, 3.818, 19.824], [10.01, 3.368, 17.928], [8.073, 5.925, 17.524], [8.999, 2.243, 21.508], [3.279, 7.908, 13.78], [0.179, 9.098, 16.361], [7.59, 3.995, 21.991], [0.788, 9.625, 19.462], [9.002, 9.243, 21.507], [0.903, 3.995, 23.513], [4.446, 7.291, 15.565], [7.84, 9.184, 18.903], [0.903, 0.494, 23.518], [6.159, 7.496, 23.517], [6.476, 9.244, 21.699], [5.002, 2.245, 23.089], [9.082, 2.461, 15.057], [4.344, 9.764, 14.531], [6.478, 5.746, 21.705], [5.01, 9.243, 23.09], [1.226, 9.245, 21.703], [3.753, 9.241, 21.508], [4.386, 9.924, 17.128], [9.003, 5.746, 21.505], [10.022, 6.047, 11.774], [2.345, 7.496, 21.991], [2.339, 0.495, 21.992], [9.837, 8.725, 18.294], [10.249, 0.758, 19.45], [1.229, 5.746, 21.697], [1.776, 5.826, 17.096], [10.253, 2.243, 23.091], [10.411, 5.917, 18.956], [7.594, 7.495, 21.992], [0.909, 7.493, 23.514], [4.902, 1.855, 18.791], [6.399, 5.604, 14.431], [4.807, 6.491, 12.932], [0.732, 2.477, 16.285], [0.36, 4.239, 15.01], [3.931, 8.875, 19.051], [1.881, 1.405, 14.709], [6.176, 1.822, 19.935], [6.015, 8.486, 18.268], [9.909, 10.096, 12.832], [2.32, 1.518, 17.412], [1.853, 8.993, 15.103], [3.611, 3.834, 17.639], [9.209, 9.743, 14.63], [1.579, 4.312, 12.124], [1.874, 2.266, 12.649], [10.217, 0.514, 16.591], [9.997, 5.61, 16.641], [5.502, 2.8, 16.938]]}, "run_times": ["melt and quench of 2 cells with the learned potential PET-MAD, 64 runs (162 atoms): 1,920 to 5,790 s each on 4 vCPUs (AMD EPYC, Intel Xeon).", "r²SCAN relaxation, 128 runs (162 atoms): 92 to 1,271 s each on 16 vCPUs (AMD EPYC, Intel Xeon).", "HSE06 single point, 4 runs (162 atoms): 438 to 804 s each on 16 vCPUs (AMD EPYC, Intel Xeon)."]}